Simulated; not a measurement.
{"formula": "Zr2NbRu5Si2", "space_group": "P4/mbm", "property": "optical response and colour of a metal", "method": {"name": "r²SCAN", "program": "dft", "known_error": "In our tests on 21 metals, its reflectance near 633 nm missed the measured one by 4 percentage points in the median, but by 19 to 28 in copper, TiN and AuAl₂, and in an earlier test by 38 in VN."}, "notes": ["The spectrum is that of independent particles, without local fields or spin–orbit coupling. The free electrons' damping isn't calculated, but taken as 0.1 eV. The transitions between bands are smeared by 0.1 eV, and their lifetimes, which would smooth peaks and dips, are left out.", "A reflectance is a flat surface's at normal incidence, and the colour is that of its mirror reflection in daylight. They and ε are means over polarisations. The film is free-standing and has that mean ε, and the sunlight is AM1.5G. The sphere is far smaller than the wavelength, and a value for a range is a mean over photon energy.", "The lowest plasmon is taken as the first energy at which ε₁ rises through zero with an ε₂ under 2, or under 5 if that zero is sharp. The strongest peak of energy loss can lie far higher. Over 8 eV ε₁ often grazes zero, so the plasmon can be many eV wide, and another zero could have counted. Its energy hasn't been tested against measurement."], "caution": "Some of these results are doubtful; see the notes after them.", "structure": {"cell": {"a": 9.676, "c": 3.3}, "sites": [["Zr", "4g", 0.1733, 0.6733, 0], ["Nb", "2a", 0, 0, 0], ["Ru", "2c", 0, 0.5, 0.5], ["Ru", "8j", 0.0703, 0.2089, 0.5], ["Si", "4g", 0.3756, 0.8756, 0]], "relaxed_in": "r²SCAN", "starting_structure": "a guess, made by putting other elements into another crystal's structure, and relaxing or resizing it with learned potentials"}, "values": {"unscreened_plasma_energy_of_free_electrons_eV": 2.67, "least_unscreened_plasma_energy_over_polarisations_eV": 0.76, "polarisation_of_plasmon_and_onset": "along c", "lowest_plasmon_eV": 21.04, "interband_onset_eV": null, "reflectance_percent": {"450 nm": 56, "550 nm": 55, "633 nm": 54, "650 nm": 54}, "permittivity_at_633_nm": {"ε1": 20, "ε2": 28}, "interband_ε2": {"0.5 eV": 23, "0.75 eV": 14, "1 eV": 15, "1.25 eV": 16, "1.5 eV": 19, "2 eV": 28, "3 eV": 25, "5 eV": 14}, "colour_CIELAB": {"L*": 79, "a*": 0, "b*": -1, "C*": 1}, "sunlight_absorbed_by_an_opaque_piece_percent": 46, "daylight_through_a_10_nm_film_percent": 14, "width_of_hyperbolic_range_eV": 0.18, "absorption_of_a_small_sphere_in_water_um2_per_um3": {"400 to 700 nm": 7.4, "700 to 1350 nm": 2.7}, "mean_interband_ε2_from_800_to_2500_nm": 16}, "ground_state": {"method": "r²SCAN", "program": "dft", "energy_above_hull_meV_per_atom": 0, "magnetic_order": "none"}, "notes_on_the_results": {"notes": ["The free electrons' plasma energy is 2.67 eV (0.8 across c and 4.5 along c). The plasmon is given for light polarised along c, where the crystal conducts best. That polarisation's ε₁ first rises through zero at 0.86 eV, but with an ε₂ of 21 that is too damped to count as a plasmon. The lowest zero that is sharp, or has little loss, is the plasmon at 21.04 eV.", "Up to 8 eV, the mean ε₂ of the transitions between bands has a local peak of 29 at 2.6 eV. For light polarised along c, the ε₂ of the transitions between bands is already over 1 at 0.3 eV, the lowest energy that is looked at, so no onset is given. A clear window, in which it stays under 1 just above the plasmon, is looked for only where the plasmon lies under 5 eV.", "At 633 nm, depending on the polarisation, it reflects 56% across c and 51% along c, a contrast of 5 points.", "The absorption of a small sphere of it in water has no strong, clear peak between 0.5 and 5 eV, but rises to 37 μm² per μm³ by 5 eV. The sphere's plasmon needs ε₁ near −3.5 and a small ε₂.", "From 0.47 eV to 0.65 eV the crystal is hyperbolic: ε₁ is negative for one polarisation and positive for another, and in both larger in size than ε₂. The loss matters least at 0.56 eV, where ε is 23 + 15i across c and −48 + 31i along c. Its lower end is set by the positive ε₁, and just beyond it ε is 22 + 22i across c. Its upper end is set by the negative ε₁, and just beyond it ε is −22 + 22i along c.", "Its free electrons move almost only along one direction. Such a metal often opens a gap by a Peierls distortion, which needs a larger cell or less symmetry than the relaxation allows."]}, "run_times": {"this_property": ["r²SCAN single point with independent-particle optics (20 atoms, 224 k-points, 112-point k-mesh for the optics, 305 bands, k·p interpolation between the k-points): 4.0 min on 4 vCPUs (AMD EPYC)."]}}